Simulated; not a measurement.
{"fragment": "WO2I2", "formula": "WO2I2", "face": "tetragonal WSi₂(112)", "about": "Part of a network of reactions for the thermal atomic layer deposition of WSi2 on itself. The slab was cut from the crystal at rev-vdW-DF2's lattice (a = 3.226, c = 7.858 Å), and is 8.4 Å thick, with its lowest 57% of atoms held and Si outermost. In rev-vdW-DF2 it had the lowest surface energy of 19 endings of 9 low-index faces that aren't polar, each in its smallest cell, at chemical potentials midway between those of the film's equilibria with its two neighbouring solids. In rev-vdW-DF2's tests of this slab with Cl, CO and an adatom, a finer k-mesh than the energies' moved an energy of adsorption by up to 0.005 eV (0.3%), a wider cell (where the site was the same) by 0.04 eV (2.4%), and more held layers by 0.09 eV (5.5%), where the percentages are of those energies' mean size. Its outer atoms shift off their symmetric places, in patterns that lie within 0.02 eV a cell of one another. The film is taken to be this form of the crystal, though it may grow in another, or be amorphous.", "method": "Plane-wave PAW DFT. rev-vdW-DF2 made the structures and vibrations, from starts that learned potentials proposed, and r²SCAN+rVV10, optB88-vdW and RPBE are single points on those structures. optB88-vdW is close kin to rev-vdW-DF2, so their agreement shows little, and RPBE has no dispersion, so it binds large fragments too weakly. A star marks what is adsorbed. Each fragment is alone in its cell on a clean face, where a film that grows is crowded and rough. Energies are electronic, with no zero-point energy unless they say so. The slab is W24Si60, with its lowest 48 atoms held, in a cell of 1.24 nm² by 25 Å, with a dipole correction. Its k-mesh is 2×2 shifted for structures and 3×3 for energies, which are extrapolated from a Gaussian smearing of 0.2 eV. Each energy had a search for lower electronic states. rev-vdW-DF2's also tested for a magnet, and the other methods have spin only where it found one. Free molecules and solids were relaxed in rev-vdW-DF2 too, in cells and meshes of their own, and each method has one cutoff for them and the slab. Atoms count as bonded within 1.22 times the sum of their covalent radii plus 0.1 Å, and hollows of different stacking aren't told apart. Wavenumbers are with the slab held still, so by the reduced mass the stretch of a bond to one of its atoms is too low, by up to about half where that atom is much the lighter.", "search": "The learned potential PET-MAD relaxed 112 starts, which were made by docking it at random sites. It then tried 96 changes to the lowest. Another learned potential relaxed 144 more starts. DFT relaxed 5 of the proposed structures.", "known_errors": ["Against 9 binding energies of H, O and small molecules on Ru, Rh and Ir, derived from measurements, the mean absolute error was 0.33 eV (29% of the mean size) in rev-vdW-DF2, 0.49 (43%) in r²SCAN+rVV10, 0.33 (29%) in optB88-vdW and 0.29 (25%) in RPBE. In rev-vdW-DF2, all of them were too strong. RPBE's error is mostly that of NH₃ and two alkanes, which it binds too weakly or not at all. In rev-vdW-DF2, 7 differences between them of over 0.2 eV (0.61 on average) were 25% off, and 100% had the right sign. So rev-vdW-DF2 missed our pass mark (0.2 eV and 25%, with differences under 50% off and 85% right in sign). Trends between faces are barely tested. No measured case had a halogen, a precursor or a large ligand, or was on Mo or a compound.", "In all 26 whole reactions that were checked against tabulated enthalpies (of metal halides, carbonyls and RuO₄), all four methods put the way from the gaseous precursor to the film too far uphill, by a mean 1.6 to 1.9 eV a molecule (47% to 57% of the mean size). Their spread doesn't show this error, and how it's shared among the steps is unknown.", "A random 75 early fragments were searched again, about three times as hard and from another seed. In rev-vdW-DF2 that found a state over 0.1 eV lower (3% of a mean formation energy) in 6 of them, by at most 0.8 eV. The larger ones among them had had about 50 to 65 starts on PET-MAD, where later ones have 112."], "first_starts_that_became_something_else_on_PET-MAD": {"WO2I* + I*": 47, "WO2* + 2 I*": 4, "WOI2* + O*": 3, "WOI* + I* + O*": 1}, "adsorption_energy_eV": {"reaction": "WO2I2(g) → WO2I2*", "rev-vdW-DF2": -3.14, "r²SCAN+rVV10": -3.48, "optB88-vdW": -3.21, "RPBE": -1.5, "range": "1.98 eV, 70% of their mean size (0.34 eV without RPBE)", "signs": "agree"}, "formation_energy_eV": {"reaction": "W(solid) + 2 HI(g) + 2 H2O(g) → WO2I2* + 3 H2(g)", "rev-vdW-DF2": -3.9, "r²SCAN+rVV10": -4.01, "optB88-vdW": -4.33, "RPBE": -2.47, "range": "1.86 eV, 51% of their mean size (0.43 eV without RPBE)", "signs": "agree"}, "desorption": {"about": "Whole, by detailed balance with an ideal gas, assuming that every collision sticks with no barrier, on 15 sites a nm². It may react sooner. The adsorbate's atoms vibrate harmonically on a rigid slab, with imaginary modes and those under 50 cm⁻¹ raised to that, which understates the entropy of what is loosely bound.", "°C": [200, 300, 400], "rev-vdW-DF2_zero_point_change_on_adsorbing_eV": 0.02, "free_energy_of_adsorption_at_10_Pa_eV": {"rev-vdW-DF2": [-1.67, -1.38, -1.09], "r²SCAN+rVV10": [-2.01, -1.71, -1.42], "optB88-vdW": [-1.74, -1.45, -1.15], "RPBE": [-0.03, 0.27, 0.56]}, "log10_rate_constant_per_s": {"rev-vdW-DF2": [-14.2, -8.6, -4.6], "r²SCAN+rVV10": [-17.8, -11.5, -7.1], "optB88-vdW": [-15.0, -9.2, -5.1], "RPBE": [3.3, 5.9, 7.7], "range": [21.1, 17.4, 14.8], "range_without_RPBE": [3.6, 2.9, 2.5]}}, "in_rev-vdW-DF2": {"bonded": "W to 4 Si and 1 W; I to 1 Si; O to 1 Si (×2)", "bonds_to_the_slab_Å": {"W1–Si(s)": [2.55, 2.66, 2.97, 3.15], "W1–W(s)": [2.82], "I2–Si(s)": [2.85], "O4–Si(s)": [1.66], "O5–Si(s)": [1.67]}, "own_bonds_Å": {"W1–I2": 2.95, "W1–I3": 2.73, "W1–O4": 1.99, "W1–O5": 1.94}, "bader_charge_e": -1.93, "bader_charges_e": {"W1": 1.38, "I2": -0.3, "I3": -0.34, "O4": -1.34, "O5": -1.33}, "work_function_eV": {"clean": 4.63, "with_it": 5.07}, "d_band_centre_of_the_bonded_atoms_when_clean_eV": -0.31, "largest_move_of_a_slab_atom_Å": 1.31, "wavenumbers_cm-1": "25 35 51 66 82 89 119 132 177 204 306 458 482 622 657", "poses_and_their_eV_above_it_on_the_structures_mesh": [["W to 4 Si and 1 W; I to 1 Si; O to 1 Si (×2)", 0.0], ["W to 3 Si and 1 W; O to 1 Si (×2)", 0.02], ["W to 5 Si and 2 W; I to 1 Si (×2); O to 1 Si and 1 W (×2)", 0.13]], "structure_Å": "W1 0.00 0.00 1.41; I2 0.03 2.76 2.46; I3 2.09 -0.54 3.08; O4 -0.52 -1.91 1.59; O5 -1.90 0.31 1.66; W(s) 0.51 -0.79 -1.25; Si(s) -0.36 1.60 -0.53; Si(s) -0.78 -2.54 0.08; Si(s) -2.91 0.58 0.36; Si(s) 2.19 0.78 0.13; Si(s) -0.91 3.96 0.06"}, "doubts": ["Some of these results are doubtful; see the notes after them."], "notes_on_the_results": {"doubts": ["It moves an atom of the slab by 1.31 Å, so it doesn't simply lie on the face as that was cut.", "In DFT 1 of its 5 starts didn't stay whole, and the lowest of those became WO2I* + I*, so this minimum may be a high and short-lived one, whose energy is no guide to how strongly the face binds it."]}, "run_times": ["a search for a fragment's poses with the learned potential PET-MAD (89 atoms): 652 s on 16 vCPUs (AMD EPYC).", "relaxations with a learned potential, and not DFT (89 atoms): 29 s on one shared H100.", "rev-vdW-DF2 relaxation of a slab, 6 runs (84 to 89 atoms): 26 to 272 s each on 16 vCPUs (AMD EPYC, Intel Xeon).", "rev-vdW-DF2 single point on a slab, with a search for lower electronic states, 4 runs (84 to 89 atoms): 16 to 241 s each on 16 vCPUs (AMD EPYC).", "r²SCAN+rVV10 single point on a slab, with a search for lower electronic states, 2 runs (84 to 89 atoms): 82 to 100 s each on 16 vCPUs (AMD EPYC).", "optB88-vdW single point on a slab, with a search for lower electronic states, 2 runs (84 to 89 atoms): 29 to 113 s each on 16 vCPUs (AMD EPYC, Intel Xeon).", "RPBE single point on a slab, with a search for lower electronic states, 2 runs (84 to 89 atoms): 19 to 48 s each on 16 vCPUs (AMD EPYC).", "rev-vdW-DF2 force constants of an adsorbate by finite differences in the DFT code (89 atoms): 1,180 s on 16 vCPUs (Intel Xeon)."]}